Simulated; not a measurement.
{"title": "Diffusion of Mo through Cu, by vacancies", "series": ["Guests in Cu, on the host's site", "Mo in elemental metals, on the host's site"], "method": "Plane-wave PAW DFT in our DFT code, in a neutral periodic cell of the ideal crystal, of fixed size, at 0 K, with no zero-point energy or spin–orbit coupling. The learned potential PET-MAD-S 1.6 proposed starting structures, and gives none of the values. r²SCAN relaxed them with quicker settings: a 2×2×2 k-mesh, a smearing of 0.2 eV, coarser grids, larger cores for a host's late metals, and plane waves that fade out around 390 eV. r²SCAN's energies are single points at those structures, on a 6×6×6 mesh (interpolated from a coarser one) with that cutoff at 450 eV and a search for lower electronic and magnetic states, and are extrapolated from a smearing of 0.1 eV to none. PBEsol, RPBE and optB86b-vdW gave single points on the coarse mesh, with spin only where r²SCAN has moments and with those structures stretched to each one's own lattice, and take r²SCAN's correction for the mesh.", "search": "The potential found 3 forms and tried 24 paths between them. r²SCAN then made 4 relaxations, screened the saddles that could matter by single points, and made 2 climbing-image elastic bands, from bent starts. No saddle's vibrations were calculated. The search allows one vacancy, within 4.6 Å of the guest, and at most one host atom on a wrong site, so it leaves out clusters of vacancies. This is diffusion through the perfect lattice, while in a real film grain boundaries are often much faster.", "definitions": "The migration barrier is the highest saddle of the lowest path found on which the guest can travel without end, over the defect's lowest form. The pair has to travel as a whole, so the vacancy must also get round the guest, or leave it and come back. A binding energy is positive where the two attract. The activation energies are the highest saddle over the lone guest on its site, with and without the cost of making the vacancy, and hold at low temperature while few guests are paired. But where a vacancy costs less than the binding energy, most guests on these sites are paired in equilibrium, so the one with equilibrium vacancies counts from the pair, and equals the migration barrier. Clusters aren't allowed for. A guest that prefers another sort of site has to pay that difference too. A removed host atom joins the host. A relaxation volume is by how much the defect would swell a free crystal, and directions are on the conventional cell's three axes.", "known_errors": "Against measurements, the main method's activation energies were 7% off on average (0.23 eV, and at worst 32% too low, for Pt in Pt) for self-diffusion in 9 metals, and 6% off on average (0.22 eV, and at worst 17% too high, for Al in Zr) for 14 solutes in Ni, W, Ti and Zr. Differences between guests in one host were off by 0.28 eV, which is 74% of their mean size, and 10 of the 11 over 0.3 eV had the right sign. That misses our mark for the differences. The barrier wasn't checked apart from the other terms. In tests, a final mesh 1.6 times as dense moved 9 barriers by 0.01 eV on average (0.4% of their size, and 0.03 eV at most), and 21 vacancies' formation energies by 0.03 eV on average (1.4% of their size, and 0.13 eV at most). Cells of twice the size moved 14 barriers by 0.09 eV on average (3.0% of their size, and 0.39 eV at most), and 12 vacancies' formation energies by 0.07 eV on average (2.3% of their size, and 0.29 eV at most). VASP in our DFT code's place moved 7 barriers by 0.01 eV on average (0.3% of their size, and 0.02 eV at most), and 4 vacancies' formation energies by 0.01 eV on average (0.3% of their size, and 0.02 eV at most). The search can miss a lower path or form. Of 53 routes that a test searched again, twice as hard and with other potentials, 4 ended with a saddle or a resting form over 0.1 eV lower, and 2 with one that much higher, by up to 23% of the barrier. Binding energies are less sure in proportion. The denser mesh moved 7 of them by 0.03 eV on average (9% of their size, and 0.06 eV at most), and the larger cells moved 10 by 0.04 eV (10%, and 0.14 eV at most).", "host": {"name": "Cu", "structure": "face-centred cubic", "space_group": "Fm-3m (225)", "r²SCAN lattice constants, Å": [3.576, 3.576, 3.576], "r²SCAN bulk modulus, GPa": 162, "supercell": "108 sites, at least 10.73 Å from their images"}, "values": {"migration barrier, eV": {"r²SCAN": 0.85, "PBEsol": 0.94, "RPBE": 0.89, "optB86b-vdW": 0.9}, "vacancy's formation energy, eV": {"r²SCAN": 1.16, "PBEsol": 1.25, "RPBE": 0.96, "optB86b-vdW": 1.14}, "activation energy with equilibrium vacancies, eV": {"r²SCAN": 1.96, "PBEsol": 2.14, "RPBE": 1.82, "optB86b-vdW": 2.0}, "binding energy of the lowest pair, eV": {"r²SCAN": 0.05, "PBEsol": 0.05, "RPBE": 0.03, "optB86b-vdW": 0.04}, "activation energy at a fixed concentration of vacancies, eV": {"r²SCAN": 0.8, "PBEsol": 0.89, "RPBE": 0.86, "optB86b-vdW": 0.86}, "r²SCAN binding energy of a pair 4.38 Å apart, eV": 0.05, "the path's highest hop that moves the guest": {"in which": "the guest moves 2.25 Å", "its top over the lowest pair, eV": {"r²SCAN": 0.85, "PBEsol": 0.94, "RPBE": 0.89, "optB86b-vdW": 0.9}}, "directions": "That barrier is for travel in all three dimensions.", "agreement": "r²SCAN, PBEsol, RPBE and optB86b-vdW put the migration barrier from 0.85 to 0.94 eV, a spread of 11% of r²SCAN's value."}, "rates": {"about": "Each is log₁₀ of a rate in s⁻¹, as ν exp(−E/kT) with that functional's energy. ν is 2.8 THz, the frequency in a sine-shaped well of the limiting hop's r²SCAN height, length and mass. That leaves out the entropy and the number of equivalent hops, which can add two or more decades, and an error of 0.1 eV is 0.75 decades at 400 °C.", "one pair's passages over the highest saddle": {"100 °C": {"r²SCAN": 1.0, "PBEsol": -0.2, "RPBE": 0.5, "optB86b-vdW": 0.3}, "400 °C": {"r²SCAN": 6.1, "PBEsol": 5.4, "RPBE": 5.8, "optB86b-vdW": 5.7}, "800 °C": {"r²SCAN": 8.5, "PBEsol": 8.0, "RPBE": 8.3, "optB86b-vdW": 8.2}}, "one guest atom's, with equilibrium vacancies": {"100 °C": {"r²SCAN": -14.0, "PBEsol": -16.4, "RPBE": -12.1, "optB86b-vdW": -14.5}, "400 °C": {"r²SCAN": -2.2, "PBEsol": -3.6, "RPBE": -1.2, "optB86b-vdW": -2.5}, "800 °C": {"r²SCAN": 3.3, "PBEsol": 2.4, "RPBE": 3.9, "optB86b-vdW": 3.1}}}, "the lowest form, in r²SCAN": {"form": "The guest is on a site of Cu, 0.03 Å from its centre. Empty site: Cu (4.4 Å from the guest).", "guest's nearest atoms' distances, Å": {"Cu": [2.56, 2.57, 2.57, 2.57, 2.57, 2.57, 2.57, 2.57, 2.57, 2.58, 2.59, 2.59]}, "guest's Bader charge, e": 0.59, "guest's Bader volume, Å³": 14.1, "guest's moment, μB": 0.57, "relaxation volume, Å³": 1.9, "atoms around the guest (x y z from it, Å)": "Cu 1.81 1.81 0.00; Cu 1.81 -0.01 -1.83; Cu -0.01 1.81 -1.83; Cu -1.83 1.80 -0.01; Cu 1.80 -1.83 -0.01; Cu 0.01 1.81 1.83; Cu 1.81 0.01 1.83; Cu -1.83 -0.01 1.81; Cu -0.01 -1.83 1.81; Cu -1.83 -1.83 -0.01; Cu -0.01 -1.83 -1.83; Cu -1.83 -0.01 -1.83"}, "the highest saddle, in r²SCAN": {"on a hop in which": "the guest moves 2.25 Å", "guest's nearest atoms' distances, Å": {"Cu": [2.43, 2.43, 2.43, 2.43, 2.76, 2.76, 2.76, 2.76]}, "guest's Bader charge, e": 0.66, "guest's Bader volume, Å³": 16.5, "guest's moment, μB": 1.73, "relaxation volume, Å³": 2.2, "guest's moment in the other methods, μB": {"PBEsol": 0.0, "RPBE": 1.26, "optB86b-vdW": 0.0}, "atoms around the guest (x y z from it, Å)": "Cu 0.96 2.02 -0.96; Cu 0.96 -2.02 -0.96; Cu -0.96 -2.02 0.96; Cu -0.96 2.02 0.96; Cu -0.88 0.00 2.61; Cu -2.61 0.00 0.88; Cu 2.61 0.00 -0.88; Cu 0.88 0.00 -2.61; Cu -2.62 1.77 -0.87; Cu 0.87 1.77 2.62; Cu 2.62 1.77 0.87; Cu -0.87 1.77 -2.62; Cu 0.87 -1.77 2.62; Cu -2.62 -1.77 -0.87; Cu 2.62 -1.77 0.87; Cu -0.87 -1.77 -2.62"}, "path": {"about": "Energies here are r²SCAN's with the quicker settings, over form A, which is the lowest with the final ones. These hops can be repeated without end, and each round advances the guest by 1.26 Å along [1 -1 0] on average.", "forms": {"A": {"energy, eV": 0.0, "form": "The guest is on a site of Cu, 0.03 Å from its centre. Empty site: Cu (4.4 Å from the guest)."}, "B": {"energy, eV": 0.07, "form": "The guest is on a site of Cu, 0.14 Å from its centre. Empty site: Cu (2.4 Å from the guest)."}}, "hops": [{"from": "A", "to": "B", "in which": "an atom of Cu moves 2.46 Å", "top, eV": 0.8}, {"from": "B", "to": "B", "in which": "the guest moves 2.25 Å", "top, eV": 0.84}, {"from": "B", "to": "A", "in which": "an atom of Cu moves 2.46 Å", "top, eV": 0.8}]}, "run_times": ["r²SCAN relaxation of the perfect supercell, in our DFT code (108 atoms): 44 s on 16 vCPUs (AMD EPYC).", "r²SCAN single points at the full cutoff, on the fine mesh with a search for lower electronic states, and on the coarse mesh, in our DFT code, 6 runs (107 to 108 atoms): 997 to 1,317 s each on 16 vCPUs (AMD EPYC, Intel Xeon).", "single points in PBEsol, RPBE, optB86b-vdW, in our DFT code, 4 runs (107 to 108 atoms): 155 to 7,210 s each on 8 vCPUs (AMD EPYC).", "relaxations of a reference crystal or molecule in each functional, in our DFT code, 4 runs (1 atoms): 5 to 11 s each on 8 vCPUs (AMD EPYC).", "a search for forms and paths with the learned potential PET-MAD-S 1.6, which only proposes structures (107 atoms): 541 s on 8 vCPUs (AMD EPYC).", "a stretch of the search for the lowest path, which is many r²SCAN relaxations and elastic bands, in our DFT code, 2 runs (107 atoms): 2 to 3,876 s each on 16 vCPUs (AMD EPYC).", "a search for single sites' forms with the learned potential PET-MAD-S 1.6, which only proposes structures, 2 runs (107 to 108 atoms): 120 to 131 s each on 4 vCPUs (AMD EPYC).", "r²SCAN relaxations of one site, in our DFT code, 2 runs (107 to 108 atoms): 48 to 341 s each on 8 vCPUs (AMD EPYC).", "r²SCAN single points at the full cutoff, on the fine mesh with a search for lower electronic states, and on the coarse mesh, in our DFT code (108 atoms): 1,039 s on 32 vCPUs (AMD EPYC)."]}